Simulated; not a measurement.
{"formula": "Sb2O2S", "space_group": "P2_1/m", "property": "band gap", "method": {"name": "HSE06, without phonons or spin–orbit coupling, but for the values that name the coupling", "program": "dft", "known_error": "In our tests on 150 semiconductors to which it gave 1 to 4 eV, HSE06 missed the measured gap by 0.3 eV on average, and was up to about 1 eV too narrow in ionic ones."}, "notes": ["HSE06's band edges were sought on its k-mesh, at points where the ground state's bands lie at or near their edges, and where its own levels pointed to a narrower gap. So a place that symmetry doesn't fix is usually taken from those bands, and is only rough.", "The change that spin–orbit coupling makes to the gap is from HSE06 made self-consistent with it.", "Coordinates of k are in the reciprocal axes of the conventional cell."], "values": {"band_gap_eV": 2.97, "gap_type": "indirect", "valence_top_at": "Γ", "conduction_bottom_at": "near k = (0.01, 0.39, 0.48)", "least_direct_gap_eV": 3.03, "least_direct_gap_at": "near k = (0.29, 0, −0.04)", "band_gap_with_spin_orbit_eV": 2.95, "least_direct_gap_with_spin_orbit_eV": 3.01}, "structure": {"cell": {"a": 5.686, "b": 3.469, "c": 10.946, "beta": 101.26}, "sites": [["Sb", "2e", 0.0136, 0.25, 0.3105], ["Sb", "2e", 0.7531, 0.25, 0.9357], ["O", "2e", 0.1034, 0.25, 0.9349], ["O", "2e", 0.2408, 0.25, 0.1894], ["S", "2e", 0.7515, 0.25, 0.565]], "relaxed_in": "r²SCAN+rVV10", "starting_structure": "a calculated one from the Alexandria database"}, "ground_state": {"method": "r²SCAN+rVV10", "program": "dft", "energy_above_hull_meV_per_atom": 117, "band_gap_eV": 2.4, "band_gap_with_spin_orbit_eV": 2.38, "magnetic_order": "none"}, "notes_on_the_results": {"notes": ["The remaining notes are on the crystal's structure and ground state.", "Another structure of this formula, one built by analogy with a form of Bi₂O₂S, in space group Pnnm, whose strongest bonds, judged by their lengths, form a three-dimensional network, lies 28 meV per atom below the crystal."]}, "run_times": {"this_property": ["HSE06 single point with band energies, 2 runs (10 atoms): 11 s (18 k-points, bands at 2 k-points) and 18 s (48 k-points, bands at 9 k-points) on 16 vCPUs (AMD EPYC).", "HSE06+SOC single point with band energies (10 atoms, 18 k-points, bands at 2 k-points): 55 s on 16 vCPUs (AMD EPYC).", "Together these used 22 vCPU-minutes."]}}